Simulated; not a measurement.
{"title": "Ligand's removal by a hydrogen atom, on α-cristobalite SiO₂(101) with 4.9 single silanols per nm²: first WCl₆ binds at O–H and loses Cl as HCl; and in this step an H atom takes the grafted group's Cl, as HCl", "sort": "ligand's removal by a hydrogen atom", "process": "Steps of this sort occur in a plasma's half-cycle of atomic layer deposition. These molecules and this surface are one of many combinations that were calculated for comparison, and need not be a working process.", "equation": "O–WCl₅* + H → O–WCl₄* + HCl", "notation": "A star marks what is bound to the surface. The atoms before a grafted atom count the surface's hydrogens that its ligands have taken, and it may be bonded to more.", "surface": "α-cristobalite SiO₂(101) with 4.9 single silanols per nm², carrying the product of O–H* + WCl₆ → O–WCl₅* + HCl. Its W atom is bonded to one O of the face's own", "molecules": ["WCl₆, tungsten hexachloride", "H, hydrogen atom", "HCl, hydrogen chloride"], "series": [{"series": "on α-cristobalite SiO₂(101) with 4.9 single silanols per nm²: first WL₆ binds at O–H and loses L as HL; and in this step an H atom takes the grafted group's L, as HL", "what_changes": "the ligand L", "here": "Cl"}, {"series": "on α-cristobalite SiO₂(101) with 4.9 single silanols per nm²: first a precursor of W binds at O–H and loses Cl as HCl; and in this step an H atom takes the grafted group's Cl, as HCl", "what_changes": "the rest of the precursor", "here": "WCl₆"}], "method": {"slab": "The slab was cut from the bulk crystal, with two sheets of tetrahedra. Its lowest layers are held at the bulk's places, and their cut bonds are capped with H. Its top was annealed with the learned potential PET-MAD-S 1.6, and r²SCAN+rVV10 then chose among several forms. The cell has r²SCAN+rVV10's own lattice constants. For this record DFT relaxed all but the 40 held atoms of the slab's 117 (WSi₃₂H₁₅O₆₄Cl₅), in a periodic cell of 12.86 by 12.86 Å at 99° (1.63 nm²) that is 27.5 Å high. Any DFT that went into making the slab beforehand, as for its lattice constants, was done in our DFT code, another plane-wave PAW code.", "dft": "Plane-wave PAW DFT in VASP 6.6.1, with a cutoff of 500 eV, the Γ point alone, Gaussian smearing of 0.01 eV and a dipole correction. Each gas is one molecule in a box, at the same cutoff. The PAW datasets are VASP's Cl_h, H_GW, O_GW_new, Si and W_sv_GW, whose projectors are applied in real space on slabs. Structures were converged on r²SCAN+rVV10's own forces, to 0.03 eV/Å unless a doubt says otherwise, by our optimiser, in which a learned potential only chooses the next point. Each energy is then a single point from a fresh start, with its total moment held at a whole number. Where a closed shell on a slab had orbitals that polarise easily, or a narrow gap, a start with opposed moments was tried too, and a triplet if that won, if the gap was narrow or, in r²SCAN+rVV10, if one atom had filled and empty levels close together. A molecule with a small gap was tried at other total moments. Other methods began from r²SCAN+rVV10's moments, and on a slab kept an open shell's total. The lowest state is given, and that search can miss a lower one. The values in HSE06-D3(BJ), rev-vdW-DF2 and RPBE are such single points on r²SCAN+rVV10's structures, and not those methods' own minima or saddles. RPBE has no dispersion term, so can put a state that dispersion binds, as it does a large adsorbed molecule, far too high. Short launches in RPBE start each run, seed its spins, and print the charges of r²SCAN+rVV10's orbitals, which they then hold still. Their energies and forces, of which VASP can warn, aren't used.", "search": "The radical was set down by rule at the 2 most open sites, and the path was sought in DFT from there. A wider search, with a learned potential, gave no path that DFT followed without other bonds changing. Another path, or another reaction altogether, may exist.", "zero_point_terms": "They are harmonic, from the vibrations of 8 atoms at and around the reacting bonds, with all the others held. Each is for r²SCAN+rVV10's own states, and needn't suit a method whose value is between others. DFT's are from central differences of 0.03 Å, which soften the turning of an X–H, so that a free H₂'s or HF's reads up to about 200i cm⁻¹. "}, "known_errors": ["This sort of step hasn't been checked against measurements. Where 17 of our saddles' energies from the gas were set against experiments, mostly for small molecules on silicon and metals, r²SCAN+rVV10 was off by 0.38 eV on average (70% of their mean size), and too low in 16. On the same structures the error was 0.30 eV (55%) in rev-vdW-DF2, 0.28 eV (51%) in RPBE. These checks, and any counts of repeated searches, are from calculations in our DFT code, another code. On our DFT code's structures for 81 cases, VASP's barriers and energies differed from that code's by a mean 0.016 eV in r²SCAN+rVV10 (1.4% of their mean size), by 0.009 eV or less in HSE06-D3(BJ) and RPBE (under 1%), and by 0.031 eV in rev-vdW-DF2 (3%). In the 38 quickest of 64 cases that were repeated whole, r²SCAN+rVV10's values differed by a median 0.013 eV (1%). But three of those searches ended with another path or site, and had values up to fourfold, or 1.5 eV, apart.", "In our DFT code, a finer k-mesh moved barriers and reaction energies by under 0.01 eV on average (under 1%), and by 0.17 eV at most.", "Energies are electronic ones, extrapolated to no smearing, with no zero-point, thermal or entropy terms and no spin–orbit coupling. They hold for this slab and coverage, and the slab's size wasn't varied for this case."], "reacting_bonds": {"where_the_product's_search_began": "at the ligand's Cl", "bonds_to_form": ["H118–Cl116"], "bonds_free_to_break_or_stay": ["W112–Cl116"]}, "outcome": "No path for this step was found, so the barrier is unknown. One search ended thus: “The search hadn't ended after 179 DFT calculations.” The product is the lowest that a separate search with the potential found, relaxed by DFT.", "values": [{"quantity": "barrier", "definition": "No path was found.", "eV": null}, {"quantity": "reaction energy", "definition": "The energy of the products apart less that of the reactants apart. It's negative where the step releases energy.", "eV": {"r²SCAN+rVV10": -1.95, "HSE06-D3(BJ)": -2.29, "rev-vdW-DF2": -1.86, "RPBE": -2.31}, "agreement": "The slab's 3 methods with dispersion agree on the sign, and span 0.43 eV, or 22% of r²SCAN+rVV10's value. RPBE, without dispersion, has the same sign as r²SCAN+rVV10.", "zero_point_term_to_add_eV": {"r²SCAN+rVV10": 0.14}}], "notes": ["HSE06-D3(BJ)'s exact exchange is on VASP's coarser grid (PRECFOCK = Fast). "], "states": {"about": "All of these are r²SCAN+rVV10's, unless a key names another method. An atom's number is its place in the cell, and a bonded neighbour is any atom within about 1.3 times the sum of the covalent radii, which at a saddle can be a mere contact. Stiff vibrations are the harmonic ones above 1300 cm⁻¹, of the atoms around the reacting bonds alone. An atom's moment is that within its Voronoi cell. A slab's gap and edges are those of the whole thin slab at its k-points, surface states and underside included, so they aren't the material's own. Where a molecule has no bound empty level, its LUMO is a state of its box. The dipole is the whole cell's, and is positive where its positive end is on top. Bader's charges are from VASP's smooth valence density, in basins that critic2 found, and in tests lay up to 0.23 e from those of our DFT code (about 6% of Si's, and 10% of H's). ", "in_order": [{"state": "the surface before the step", "is": "a minimum", "lengths_Å": {"W112–Cl116": 2.38}, "bonded_neighbours_Å": {"W112": "O98 1.85, Cl115 2.27, Cl117 2.29, Cl113 2.29, Cl114 2.30, Cl116 2.38", "Cl116": "W112 2.38"}, "bader_charges_e": {"W112": 2.63, "Cl116": -0.53}, "gap_eV": {"r²SCAN+rVV10": 2.19, "HSE06-D3(BJ)": 3.14}, "band_edges_from_the_vacuum_eV": {"r²SCAN+rVV10": {"highest_filled": -8.19, "lowest_empty": -6.0}, "HSE06-D3(BJ)": {"highest_filled": -8.95, "lowest_empty": -5.81}}, "dipole_e_Å": -0.17}, {"state": "the arriving gas", "is": "an atom of H", "bonded_neighbours_Å": {"H118": "none"}, "bader_charges_e": {"H118": 0.0}, "moments_muB": {"molecule": 1.0, "H118": 1.0}}, {"state": "the surface after the step", "is": "a minimum", "bonded_neighbours_Å": {"W112": "O98 1.80, Cl114 2.25, Cl117 2.25, Cl115 2.29, Cl113 2.39"}, "bader_charges_e": {"W112": 2.35}, "moments_muB": {"cell": 1.0, "W112": 0.77}, "gap_eV": {"r²SCAN+rVV10": 0.99, "HSE06-D3(BJ)": 2.05}, "band_edges_from_the_vacuum_eV": {"r²SCAN+rVV10": {"highest_filled": -6.16, "lowest_empty": -5.17}, "HSE06-D3(BJ)": {"highest_filled": -6.92, "lowest_empty": -4.88}}, "dipole_e_Å": -0.18}, {"state": "the leaving gas", "is": "a molecule of HCl", "lengths_Å": {"H118–Cl116": 1.28}, "stiff_vibrations_per_cm": [2976], "bonded_neighbours_Å": {"Cl116": "H118 1.28", "H118": "Cl116 1.28"}, "bader_charges_e": {"Cl116": -0.3, "H118": 0.3}, "homo_lumo_gap_eV": {"r²SCAN+rVV10": 7.79, "HSE06-D3(BJ)": 8.3}}]}, "structures": {"about": "Positions in Å of the reacting groups and the atoms that hold them, with the vacuum along +z. The slab is periodic in its plane, so two bonded atoms may be printed a cell apart. The minima and saddles are r²SCAN+rVV10's.", "the surface before the step": "O98 1.20 11.04 13.88; W112 0.95 10.75 15.69; Cl113 0.75 10.43 17.95; Cl114 2.74 9.31 15.70; Cl115 -0.50 9.07 15.25; Cl116 2.48 12.53 16.09; Cl117 -0.73 12.29 15.78", "the surface after the step": "O98 1.31 11.19 13.79; W112 1.10 11.01 15.57; Cl113 2.65 12.76 16.00; Cl114 2.46 9.65 16.73; Cl115 -0.41 9.30 15.33; Cl117 -0.46 12.25 16.62"}, "run_times": ["search for the lowest product with the learned potential PET-MAD and D3(BJ), 2 runs (118 to 119 atoms): 399 to 441 s each on 16 vCPUs (AMD EPYC, Intel Xeon).", "first guesses at the step's saddles with the learned potential PET-MAD and D3(BJ) (119 atoms): 581 s on 16 vCPUs (AMD EPYC).", "relaxations with a learned potential, and not DFT (117 atoms): 32 s on one shared H100.", "checks of the proposed structures with the learned potential PET-MAD and D3(BJ) (119 atoms): 57 s on 8 vCPUs (AMD EPYC).", "r²SCAN+rVV10 relaxation in VASP, with the learned potential PET-MAD choosing the steps (112 atoms): 765 s on 16 vCPUs (AMD EPYC).", "r²SCAN+rVV10 single point in VASP, after a rough start in RPBE, 9 runs (112 to 117 atoms): 283 to 1,468 s each on 32 vCPUs (AMD EPYC, Intel Xeon).", "r²SCAN+rVV10 relaxation of a molecule in VASP, with the learned potential PET-MAD choosing the steps, 3 runs (1 to 7 atoms): 94 to 175 s each on 8 vCPUs (AMD EPYC).", "r²SCAN+rVV10 single point of a molecule in VASP, after a rough start in RPBE, 3 runs (1 to 7 atoms): 119 to 341 s each on 8 vCPUs (AMD EPYC, Intel Xeon).", "r²SCAN+rVV10 relaxation in VASP, with the learned potential PET-MAD choosing the steps, 8 runs (116 to 117 atoms): 319 to 3,286 s each on 32 vCPUs (AMD EPYC).", "r²SCAN+rVV10 search for saddles and their ends in VASP, with the learned potential PET-MAD choosing the steps, 2 runs (118 atoms): 18,592 to 86,602 s each on 32 vCPUs (AMD EPYC).", "rev-vdW-DF2 single point of a molecule in VASP, after a rough start in RPBE, 2 runs (1 to 2 atoms): 32 to 63 s each on 8 vCPUs (Intel Xeon).", "RPBE single point of a molecule in VASP, after a rough start in RPBE, 2 runs (1 to 2 atoms): 33 to 67 s each on 8 vCPUs (AMD EPYC, Intel Xeon).", "HSE06-D3(BJ) single point of a molecule in VASP, after a rough start in RPBE, 2 runs (1 to 2 atoms): 22 to 40 s each on 8 vCPUs (Intel Xeon).", "rev-vdW-DF2 single point in VASP, after a rough start in RPBE, 2 runs (116 to 117 atoms): 542 to 812 s each on 16 vCPUs (AMD EPYC).", "RPBE single point in VASP, after a rough start in RPBE, 2 runs (116 to 117 atoms): 396 to 630 s each on 16 vCPUs (AMD EPYC, Intel Xeon).", "HSE06-D3(BJ) single point in VASP, after a rough start in RPBE, 2 runs (116 to 117 atoms): 1,315 to 2,427 s each on 32 vCPUs (AMD EPYC, Intel Xeon).", "r²SCAN+rVV10 force constants by finite differences in VASP, 2 runs (116 to 117 atoms): 6,441 to 6,694 s each on 32 vCPUs (AMD EPYC).", "r²SCAN+rVV10 force constants by finite differences in VASP, 2 runs (1 to 2 atoms): 243 to 332 s each on 8 vCPUs (AMD EPYC, Intel Xeon).", "search for the step's paths with the learned potential PET-MAD and D3(BJ) (118 atoms): 1,392 s on 16 vCPUs (AMD EPYC)."]}